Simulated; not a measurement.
{"formula": "TiNF", "space_group": "Pmmn", "property": "spin–orbit splittings at the band edges", "method": {"name": "r²SCAN with spin–orbit coupling", "program": "dft", "known_error": "In our tests on 11 semiconductors with no atom heavier than tellurium, r²SCAN's split-off energies were typically 5% under the measured ones (in Carrier and Wei, arXiv:cond-mat/0403409), while its gaps are usually too narrow, and its spin splittings have had only one test against measurement (Sakano et al., arXiv:1205.3005)."}, "notes": ["The bands, and so the gap, were made self-consistent with spin–orbit coupling, with no atom moved.", "The crystal has an inversion, which with time reversal keeps every level twofold, so no band's spins are split.", "Coordinates of k are in the reciprocal axes of the conventional cell."], "caution": "The crystal's structure or ground state is in some doubt; see the notes after the results.", "structure": {"origin_choice": 2, "cell": {"a": 3.049, "b": 3.927, "c": 5.692}, "sites": [["Ti", "2a", 0.25, 0.25, 0.1435], ["N", "2b", 0.25, 0.75, 0.082], ["F", "2b", 0.25, 0.75, 0.6233]], "relaxed_in": "r²SCAN+rVV10", "starting_structure": "a calculated one from the Materials Project"}, "values": {"r²SCAN_gap_without_the_coupling_eV": 0.93, "r²SCAN_gap_with_the_coupling_eV": 0.93, "valence_top_at": "near k = (0, 0, 0.42)", "conduction_bottom_at": "Γ", "valence_spin_splitting_meV": 0, "valence_spin_splitting_coefficient_α_eV_Å": 0, "conduction_spin_splitting_meV": 0, "conduction_spin_splitting_coefficient_α_eV_Å": 0}, "ground_state": {"method": "r²SCAN+rVV10", "program": "dft", "energy_above_hull_meV_per_atom": 60, "magnetic_order": "none"}, "notes_on_the_results": {"notes": ["Without the coupling, neither edge is a threefold level that lies clear of the other bands, so no split-off energy is given.", "The remaining notes are on the crystal's structure and ground state.", "The crystal's relaxation moved far from the starting structure.", "Another structure of this formula, one built by analogy with a form of ZrNF, in space group P4/nmm, lies 22 meV per atom below the crystal.", "At its size, the gap in r²SCAN+rVV10 is typically 20 to 40% too narrow, by our tests, and can be under half the real one."]}, "run_times": {"this_property": ["r²SCAN single point, 2 runs (6 atoms): 4 s (120 k-points) and 5 s (540 k-points) on 4 vCPUs (Intel Xeon 6975P-C).", "r²SCAN single point with band energies, 2 runs (6 atoms, 320 k-points): 6 s (bands at 9 k-points) and 22 s (bands at 294 k-points) on 4 vCPUs.", "r²SCAN+SOC single point with band energies (6 atoms, 210 k-points, with a search for the band edges over many further k-points): 7 s on 16 vCPUs (AMD EPYC).", "Together these used 4.3 vCPU-minutes."]}}